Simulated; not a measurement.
{"formula": "Ag3MgF7", "space_group": "C2/m", "property": "band gap", "method": {"name": "HSE06, without phonons or spin–orbit coupling", "program": "dft", "known_error": "We have no test on such magnets, and in our tests on 44 magnetic insulators of 3d metals HSE06 missed the measured gap by 0.7 eV on average."}, "notes": ["HSE06's band edges were sought on its k-mesh, at points where the ground state's bands lie at or near their edges, and where its own levels pointed to a narrower gap. So a place that symmetry doesn't fix is usually taken from those bands, and is only rough.", "Coordinates of k are in the reciprocal axes of the conventional cell.", "The remaining notes are on the crystal's structure and ground state.", "r²SCAN can choose the wrong magnetic order, or give one to a crystal that really has none."], "caution": "The crystal's structure or ground state is in some doubt; see the notes after the results.", "values": {"band_gap_eV": 1.61, "gap_type": "direct", "valence_top_at": "near k = (0, 0.59, 0.5)", "conduction_bottom_at": "near k = (0, 0.59, 0.5)", "least_direct_gap_eV": 1.61, "sizes_of_the_largest_moments_within_atomic_spheres_μB": {"Ag": 0.6, "F": 0.1}}, "structure": {"cell": {"a": 7.498, "b": 7.769, "c": 5.498, "beta": 113.63}, "sites": [["Ag", "2a", 0, 0, 0], ["Ag", "4h", 0, 0.2765, 0.5], ["Mg", "2b", 0, 0.5, 0], ["F", "2c", 0, 0, 0.5], ["F", "4i", 0.3342, 0, 0.2029], ["F", "8j", 0.1381, 0.3042, 0.2402]], "relaxed_in": "r²SCAN", "starting_structure": "a calculated one from the Alexandria database"}, "ground_state": {"method": "r²SCAN", "program": "dft", "energy_above_hull_meV_per_atom": 74, "band_gap_eV": 0.34, "magnetic_order": "antiferromagnetic"}, "notes_on_the_results": {"notes": ["The conduction bands are as low at a point near k = (1, 0.14, −0.5), to within 0.01 eV.", "The remaining notes are on the crystal's structure and ground state.", "The crystal's relaxation began in space group Cm with 11 atoms in the primitive cell, and ended within 0.03 Å of the higher symmetry of space group C2/m.", "Started from a learned potential's guess instead, DFT relaxes the crystal into another form, with space group P-1 and 13.52 Å³ per atom, which is 5 meV per atom lower, and which the energy above the hull doesn't count."]}, "run_times": {"this_property": ["HSE06 single point with band energies (11 atoms, 48 k-points, bands at 7 k-points, spin-polarised): 40 s on 16 vCPUs (AMD EPYC)."]}}